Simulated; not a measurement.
{"formula": "TiV2O4", "space_group": "Fd-3m", "property": "effective masses", "method": {"name": "r²SCAN+U without spin–orbit coupling or phonons, as the bare bands' conductivity masses, averaged over each edge's carriers at 300 K", "program": "The DFT code and BoltzTraP2 26.3.1"}, "notes": ["The distance to the next band is the least at one k-point, among the states within 0.1 eV of the edge.", "The masses are averaged over magnetic domains.", "The moments are held in their order, which a real crystal may have lost at 300 K. Another order, even of nearly the same energy, can halve or double a heavy mass.", "These masses can depend strongly on the U, and with the same U two codes differed by a quarter in one of our tests. Real carriers in such a crystal may hop as small polarons, which are left out.", "The remaining notes are on the crystal's structure and ground state.", "In our tests on oxides, the gap in r²SCAN with a U missed measured ones by 0.5 eV on average, and was about as often too wide as too narrow.", "r²SCAN+U can choose the wrong magnetic order, or give one to a crystal that really has none."], "caution": "Some of these results are doubtful; see the notes after them.", "structure": {"origin_choice": 2, "cell": {"a": 8.521}, "sites": [["Ti", "8a", 0.125, 0.125, 0.125], ["V", "16d", 0.5, 0.5, 0.5], ["O", "32e", 0.2502, 0.2502, 0.2502]], "relaxed_in": "r²SCAN+U (U = 1.4 eV on Ti and 1 eV on V)", "starting_structure": "a calculated one from the Open Quantum Materials Database"}, "values": {"electron_mass_mₑ": 4.8, "electron_density_of_states_mass_mₑ": 8.9, "effective_density_of_conduction_states_at_300_K_per_cm3": 6.7e+20, "distance_to_the_next_conduction_band_of_its_spin_eV": 0.0, "hole_mass_mₑ": 11, "hole_density_of_states_mass_mₑ": 9.7, "effective_density_of_valence_states_at_300_K_per_cm3": 7.5e+20, "distance_to_the_next_valence_band_of_its_spin_eV": 0.0}, "ground_state": {"method": "r²SCAN+U", "program": "dft", "energy_above_hull_meV_per_atom": 0, "magnetic_order": "antiferromagnetic"}, "notes_on_the_results": {"notes": ["The magnetic cell is twice as large as the crystal's primitive cell. That folds the bands, so the next band can be the same one, brought from another wavevector.", "The remaining notes are on the crystal's structure and ground state.", "In its magnetic order, a distortion strains the crystal by up to 0.4% and shifts atoms by up to 0.03 Å, which is averaged out in the structure that is given."], "on_the_method": {"known_error": "We have no test on magnets or on bands as narrow as its electrons' and holes', whose masses depend strongly on the functional and the U, and whose real carriers often hop as small polarons."}}, "run_times": {"this_property": ["r²SCAN+U single point with band energies, 6 runs (28 atoms, 108 k-points, spin-polarised): from 34 s (bands at 30 k-points) to 15 min (bands at 320 k-points) on 16 vCPUs, summing to 37 min.", "BoltzTraP2, band interpolation and Boltzmann transport (28 atoms, 32 bands, 440 irreducible k-points): 9 s on 4 vCPUs (Intel Xeon).", "Together these used 9.9 vCPU-hours."]}}